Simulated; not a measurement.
{"formula": "Fe2CrSe4", "space_group": "Cm", "property": "refractive index and optical absorption", "method": {"name": "r²SCAN by independent particles, moved to HSE06's gap, without excitons, local fields, phonons or spin–orbit coupling", "program": "dft", "known_error": "We have no test on magnets, and in our tests on 54 other crystals with direct gaps over 1.2 eV, it missed the refractive index measured below the gap by 3% on average."}, "notes": ["HSE06 can open a false gap in a magnetic chalcogenide, pnictide or intermetallic compound of V, Cr, Fe, Co or Ni that is really a metal, or make a real gap far too wide: in one of our tests three times the measured one.", "The onsets share the error of HSE06's gap. In our tests on 44 magnetic insulators of 3d metals, HSE06 missed the measured gap, mostly an edge of absorption, by 0.7 eV on average, and was usually too wide.", "The remaining notes are on the crystal's structure and ground state.", "r²SCAN's large moments can open a gap in a chalcogenide or pnictide of Fe, Co or Ni that is really a metal, as FeSe is, though a real gap may also be over twice as wide.", "r²SCAN can choose the wrong magnetic order, or give one to a crystal that really has none."], "caution": "Some of these results are doubtful; see the notes after them.", "values": {"refractive_index_at_long_wavelengths": 4.37, "electronic_permittivity": 19.1, "refractive_index_at_589_nm": 3.78, "refractive_index_at_589_nm_by_polarisation": {"at 50° from a": 3.75, "along b": 3.67, "at 20° from c": 3.9}, "birefringence_at_long_wavelengths": 0.448, "birefringence_at_589_nm": 0.227, "abbe_number": null, "onset_of_direct_absorption_at_1_per_μm_eV": 0.9, "onset_above_band_gap_eV": 0.12, "onset_of_direct_absorption_at_10_per_μm_eV": 1.11, "direct_absorption_at_589_nm_per_μm": 49, "efficiency_of_an_ideal_solar_cell_0.5_μm_thick_by_direct_absorption_percent": 23.9}, "structure": {"cell": {"a": 13.187, "b": 3.662, "c": 6.468, "beta": 119.66}, "sites": [["Fe", "2a", 0, 0, 0], ["Fe", "2a", 0.2338, 0, 0.2883], ["Cr", "2a", 0.5001, 0, 0.5685], ["Se", "2a", 0.1309, 0, 0.831], ["Se", "2a", 0.3668, 0, 0.7393], ["Se", "2a", 0.6061, 0, 0.3257], ["Se", "2a", 0.8739, 0, 0.2659]], "relaxed_in": "r²SCAN", "starting_structure": "a calculated one from the Materials Project"}, "ground_state": {"method": "r²SCAN", "program": "dft", "energy_above_hull_meV_per_atom": 71, "magnetic_order": "antiferromagnetic"}, "notes_on_the_results": {"notes": ["Every transition is moved up by 0.54 eV, which makes the least direct gap 0.90 eV, as in HSE06. The band gap in HSE06 is 0.78 eV, and without phonons nothing is absorbed between the two.", "The transition across r²SCAN's least direct gap is weak: its Kane energy 2|p|²/m is 0.17 eV, as a mean over polarisations. The first transition at that point whose mean Kane energy is 1 eV or more lies 2.05 eV higher.", "The polarisations' onsets lie close together: their spread, from where one reaches 1 per μm to where all do, is 0.05 eV.", "Up to 8 eV, the mean ε₂, smoothed by 0.1 eV, has a peak of 23 at 1.4 eV.", "Light of 589 nm lies above the direct gap, so the index there is the real part of a complex one, which we haven't tested and which can change fast with the wavelength. The mean index doesn't rise from 656 nm to 486, where it is 3.68 and 3.31, so it has no Abbe number.", "Sunlight (AM1.5G) offers 55.6 mA/cm² above the band gap of 0.78 eV, of which a film 500 nm thick on a mirror, with no reflection at its front, absorbs 52.0 by direct transitions. With only the radiative loss of a perfect absorber with that gap, a film's efficiency would be 23.9%. That is as uncertain as the absorption near the edge.", "The shift exceeds the gap that it corrects, so the strength of the absorption near the edge is uncertain. Where that absorption is strong, the index is uncertain too, even at long wavelengths. In a magnet one shift for all transitions is crude, and those within an ion's own shell, which colour many such crystals, are missing.", "The remaining notes are on the crystal's structure and ground state.", "Only estimates put some other structures of this formula higher, so one may still be lower. They rest partly on a stored DFT result in the DFT code's r²SCAN, and partly on a structure that a learned potential relaxed, and DFT didn't."]}, "run_times": {"this_property": ["HSE06 single point with band energies, 3 runs (14 atoms, 30 k-points, spin-polarised): from 72 s (bands at 5 k-points) to 99 s (bands at 13 k-points) on 16 vCPUs (AMD EPYC), summing to 4.4 min.", "PBEsol+U single point, 6 runs (14 atoms, 12 k-points, spin-polarised): 10 to 21 s each on 4 vCPUs (AMD EPYC), summing to 89 s.", "PBEsol+U search for the lowest filling of the orbitals (14 atoms, 12 k-points, spin-polarised, light settings): 8.1 min on 4 vCPUs (AMD EPYC).", "r²SCAN single point with independent-particle optics (14 atoms, 384 k-points, 193 bands, k·p interpolation between the k-points, spin-polarised): 3.9 min on 16 vCPUs (AMD EPYC).", "r²SCAN single point with independent-particle optics (14 atoms, 384 k-points, 1 k-point for the optics, 48 empty bands, spin-polarised): 3.0 min on 16 vCPUs (AMD EPYC).", "Together these used 3.6 vCPU-hours."]}}